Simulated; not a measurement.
{"formula": "TbBi2O4Br", "space_group": "P4/mmm", "property": "surface energy and band edges", "of": {"face": "(1 0 2)", "termination": "O, with O at 0.29 Å and Bi at 0.78 Å beneath it as cut"}, "method": {"name": "r²SCAN on a slab, with HSE06 for the band edges that are marked so", "program": "our DFT code", "known_error": "In our tests on ten faces, ionisation energies were on average 0.4 eV off in HSE06 and 0.8 in r²SCAN, and up to 1.1 and 1.7 too low (MgO), and seven faces' affinities 0.3 and 0.4 eV off on average, and up to 0.9 and 1.2; the surface energy is untested."}, "notes": ["The cut breaks 8.5 Bi–Br (3.49 Å), 4.3 Bi–O (2.23 Å) and 4.3 Tb–O (2.39 Å) bonds per nm², for the two new faces together.", "The band edges leave out the 4f levels of Tb, which may really lie in the gap and set the ionisation energy or the affinity.", "The slab is bare and stoichiometric. A learned potential (PET-OMat) chose its cut and starting positions, from which r²SCAN relaxed it, with its middle held. A reconstruction may have been missed.", "The remaining notes are on the crystal's structure and ground state.", "Tb is calculated as trivalent, with its 4f electrons held in the core, so their moment and levels are left out. Its PAW file is pslibrary's, regenerated with an added f projector that was set by agreement with VASP.", "Tb's filled 4f level can really lie above the anions' bands, and narrow the gap greatly.", "The gap in r²SCAN is typically 20 to 30% too narrow, by our tests.", "With spin–orbit coupling a gap in r²SCAN is usually too narrow, so it needn't be nearer the real one than the gap without.", "The ground state's values with spin–orbit coupling are our DFT code's without it, plus the changes that VASP finds in r²SCAN, since our DFT code can't add it with our PAW files that hold 4f electrons in the core."], "caution": "Some of these results are doubtful; see the notes after them.", "values": {"surface_energy_J_per_m2": 0.59, "ionisation_energy_eV": 5.96, "electron_affinity_eV": 4.17, "ionisation_energy_hse06_eV": 6.33, "electron_affinity_hse06_eV": 4.05, "gap_at_face_eV": 1.79, "tensile_surface_stress_averaged_over_directions_N_per_m": 0.9, "outer_atoms_move_out_from_slab_middle_A": {"O": -0.28}}, "structure": {"cell": {"a": 3.886, "c": 9.265}, "sites": [["Tb", "1a", 0, 0, 0], ["Bi", "2h", 0.5, 0.5, 0.2683], ["O", "4i", 0, 0.5, 0.1497], ["Br", "1b", 0, 0, 0.5]], "relaxed_in": "r²SCAN", "starting_structure": "a measured one from the Crystallography Open Database", "slab": {"atoms": 48, "thickness_A": 17.9, "surface_cell": {"a": 3.89, "b": 12.09, "gamma": 90.0}}}, "ground_state": {"method": "r²SCAN", "program": "our DFT code", "energy_above_hull_meV_per_atom": 0, "magnetic_order_without_4f_moments": "none"}, "notes_on_the_results": {"notes": ["The surface stress isn't converged with thickness: a thinner slab gives 0.6 N/m.", "The values leave out spin–orbit coupling, which takes the crystal's gap from 1.79 to 1.61 eV, and can move both band edges.", "The remaining notes are on the crystal's structure and ground state.", "The ground state's band edges weren't searched for again with spin–orbit coupling, so its gap with that may be too wide."]}, "run_times": {"this_property": ["The learned potential PET-OMat, first guess at the structure, which DFT may not use (8 atoms): 10 s on 4 vCPUs (AMD EPYC).", "The learned potential PET-OMat, screening and relaxations of candidate slabs, 3 runs (at most 128 atoms): from 62 s (1 face) to 4.6 min (14 faces) on 16 vCPUs (AMD EPYC), summing to 7.6 min.", "Our DFT code, r²SCAN relaxation in a fixed cell, 6 runs (cell with vacuum): from 14 s (32 atoms, 9 k-points, 4 steps) to 64 s (72 atoms, 6 k-points, 7 steps) on 16 vCPUs (AMD EPYC), summing to 3.2 min.", "Our DFT code, r²SCAN single point, 7 runs: from 9 s (16 atoms, 48 k-points) to 36 s (48 atoms, 3 k-points, cell with vacuum) on 4 vCPUs (AMD EPYC), summing to 2.5 min.", "Our DFT code, r²SCAN single point, 5 runs (cell with vacuum): from 15 s (32 atoms, 12 k-points) to 37 s (72 atoms, 8 k-points) on 16 vCPUs (AMD EPYC), summing to 2.0 min.", "Our DFT code, r²SCAN single point with band energies, 3 runs (cell with vacuum): from 37 s (48 atoms, 16 k-points, bands at 17 k-points) to 81 s (72 atoms, 8 k-points, bands at 18 k-points) on 16 vCPUs (AMD EPYC), summing to 2.8 min.", "Our DFT code, r²SCAN single point with band energies, 2 runs (8 atoms, bands at 1 k-point): 6 s (72 k-points) and 6 s (64 k-points) on 4 vCPUs (AMD EPYC).", "Our DFT code, HSE06 single point with band energies (8 atoms, 72 k-points, bands at 2 k-points): 39 s on 16 vCPUs (AMD EPYC).", "Our DFT code, HSE06 single point, 3 runs (cell with vacuum): from 2.8 min (32 atoms, 9 k-points) to 9.7 min (48 atoms, 3 k-points) on 16 vCPUs (AMD EPYC), summing to 17 min.", "Together these used 9.1 vCPU-hours.", "These runs were for 3 cuts of its faces together."]}}